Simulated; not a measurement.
{"material": "amorphous Zr₀.₆Mg₀.₄O₁.₆ on GaN", "family": "amorphous insulators on GaN and silicon carbide", "design": {"channel": "GaN", "host": "Zr", "guest": "Mg", "share": 0.4, "nitrogen": 0}, "what": "one periodic stack of amorphous Zr₀.₆Mg₀.₄O₁.₆ and GaN(0001), with two interfaces", "formula": "Ga120Mg18Zr27H18N120O81", "method": "Quenched from the melt with the learned potential PET-MAD, and partly relaxed in r²SCAN with the channel's inner planes held. The barriers use this stack's line-up, HSE06 edges for the channel, and dielectric-dependent PBE0 edges for the vibrating glass. The channel is two mirrored halves, whose backs are capped with hydrogen and face each other across a gap.", "check_against_measurements": {"summary": "Barriers for holes were compared with 18 photoemission values from three groups, mostly of simple oxides on GaN. A change of insulator within one group's values was 0.63 eV off, against 1.03 eV for predicting no change, but among the metal oxides alone it was hardly better than predicting no change. Barriers for electrons failed the same check (1.6 eV off, no better than no change), and oxynitrides, the interface's own dipole and the other properties are unchecked.", "properties": {"barrier for holes": {"bar": "missed, with an error in a change of 0.63 eV, where 0.5 was allowed and predicting no change gives 1.03", "least_change_taken_as_resolved": "0.65 eV"}}, "failed": {"barrier for electrons": "an error in a change of 1.63 eV, against a bar of 0.50 and 1.60 for predicting no change"}}, "known_limit": "Against 12 measured cases on GaN and SiC, ten of this method's conduction edges were within about 0.8 eV, as often high as low. MgO's was about 3 eV too low, and that of an oxide of Al and Ti 1.5 eV too high. So a change in the barrier for electrons between insulators was no better than predicting none.", "caveats": ["By our own rule, a cell is partly crystallised if its cations' strongest Bragg peak is over half a perfect crystal's. Glassy ones have 0.15 to 0.4 of it, and some lie between.", "The hybrid's gaps of these glasses can miss those of real films by about 2 eV either way. Silica's is 9.9 eV against a measured 8.9 (Afanas'ev and Stesmans, 2000), and MgO's barriers on GaN are 2.3 eV for holes and 0.1 for electrons, against a measured 1.2 and 2.8 (Supardan and colleagues, 2019)."], "against_photoemission": "This very pair wasn't compared. In the check's ZrO₂ on GaN, the insulator's conduction edge over the channel's valence edge is 0.32 eV below one group's measured value, and the barrier for holes is 0.75 eV above one group's measured value. This design may miss by another amount.", "quench_ps": 13.8, "partly_crystallised": false, "strongest_bragg_peak_of_the_cations": 0.348, "barriers_ev": {"electrons": 1.448, "holes": 1.401}, "r2scan_gap_at_one_k_point_ev": 2.386, "largest_force_left_ev_angstrom": 0.025, "structure_from_learned_potential": {"lattice_angstrom": [[9.567, 5.524, 0.0], [-9.567, 5.524, 0.0], [0.0, 0.0, 46.602]], "sites_fractional": [["Ga", 0.0032, 0.5038, 0.6013], ["Ga", 0.1688, 0.8369, 0.6029], ["Ga", 0.0013, 0.0024, 0.6022], ["Ga", 0.1663, 0.3359, 0.6017], ["Ga", 0.3343, 0.6708, 0.6017], ["Ga", 0.3336, 0.1688, 0.6013], ["Ga", 0.5024, 0.5039, 0.6026], ["Ga", 0.6683, 0.8355, 0.6027], ["Ga", 0.5023, 0.0027, 0.6015], ["Ga", 0.6704, 0.3405, 0.6009], ["Ga", 0.8326, 0.6699, 0.6024], ["Ga", 0.8349, 0.1691, 0.6018], ["N", 0.1686, 0.672, 0.5881], ["N", 0.3351, 0.0023, 0.5884], ["N", 0.1678, 0.1696, 0.5882], ["N", 0.3341, 0.5033, 0.5888], ["N", 0.5012, 0.836, 0.5884], ["N", 0.5013, 0.3356, 0.5881], ["N", 0.6661, 0.6701, 0.588], ["N", 0.8354, 0.0024, 0.5885], ["N", 0.6682, 0.1706, 0.5885], ["N", 0.8362, 0.5047, 0.588], ["N", 0.002, 0.8358, 0.5891], ["N", 0.0005, 0.3344, 0.5876], ["Ga", 0.167, 0.6676, 0.5464], ["Ga", 0.3334, 1.0, 0.5464], ["Ga", 0.1667, 0.167, 0.5463], ["Ga", 0.3336, 0.5004, 0.5467], ["Ga", 0.5003, 0.8335, 0.5465], ["Ga", 0.5001, 0.3338, 0.5463], ["Ga", 0.6665, 0.6672, 0.5465], ["Ga", 0.8336, 0.0, 0.5466], ["Ga", 0.6671, 0.1672, 0.5463], ["Ga", 0.8339, 0.5009, 0.5463], ["Ga", 0.0003, 0.8335, 0.5468], ["Ga", 0.0001, 0.3332, 0.5462], ["N", 0.0, 0.5, 0.5326], ["N", 0.1667, 0.8333, 0.5326], ["N", 0.0, 0.0, 0.5326], ["N", 0.1667, 0.3333, 0.5326], ["N", 0.3333, 0.6667, 0.5326], ["N", 0.3333, 0.1667, 0.5326], ["N", 0.5, 0.5, 0.5326], ["N", 0.6667, 0.8333, 0.5326], ["N", 0.5, 0.0, 0.5326], ["N", 0.6667, 0.3333, 0.5326], ["N", 0.8333, 0.6667, 0.5326], ["N", 0.8333, 0.1667, 0.5326], ["Ga", 0.0, 0.5, 0.4906], ["Ga", 0.1667, 0.8333, 0.4906], ["Ga", 0.0, 0.0, 0.4906], ["Ga", 0.1667, 0.3333, 0.4906], ["Ga", 0.3333, 0.6667, 0.4906], ["Ga", 0.3333, 0.1667, 0.4906], ["Ga", 0.5, 0.5, 0.4906], ["Ga", 0.6667, 0.8333, 0.4906], ["Ga", 0.5, 0.0, 0.4906], ["Ga", 0.6667, 0.3333, 0.4906], ["Ga", 0.8333, 0.6667, 0.4906], ["Ga", 0.8333, 0.1667, 0.4906], ["N", 0.1667, 0.6667, 0.4769], ["N", 0.3333, 1.0, 0.4769], ["N", 0.1667, 0.1667, 0.4769], ["N", 0.3333, 0.5, 0.4769], ["N", 0.5, 0.8333, 0.4769], ["N", 0.5, 0.3333, 0.4769], ["N", 0.6667, 0.6667, 0.4769], ["N", 0.8333, 1.0, 0.4769], ["N", 0.6667, 0.1667, 0.4769], ["N", 0.8333, 0.5, 0.4769], ["N", 0.0, 0.8333, 0.4769], ["N", 1.0, 0.3333, 0.4769], ["Ga", 0.1667, 0.6667, 0.4349], ["Ga", 0.3333, 1.0, 0.4349], ["Ga", 0.1667, 0.1667, 0.4349], ["Ga", 0.3333, 0.5, 0.4349], ["Ga", 0.5, 0.8333, 0.4349], ["Ga", 0.5, 0.3333, 0.4349], ["Ga", 0.6667, 0.6667, 0.4349], ["Ga", 0.8333, 1.0, 0.4349], ["Ga", 0.6667, 0.1667, 0.4349], ["Ga", 0.8333, 0.5, 0.4349], ["Ga", 0.0, 0.8333, 0.4349], ["Ga", 1.0, 0.3333, 0.4349], ["N", 0.0, 0.5, 0.4211], ["N", 0.1667, 0.8333, 0.4211], ["N", 0.0, 0.0, 0.4211], ["N", 0.1667, 0.3333, 0.4211], ["N", 0.3333, 0.6667, 0.4211], ["N", 0.3333, 0.1667, 0.4211], ["N", 0.5, 0.5, 0.4211], ["N", 0.6667, 0.8333, 0.4211], ["N", 0.5, 0.0, 0.4211], ["N", 0.6667, 0.3333, 0.4211], ["N", 0.8333, 0.6667, 0.4211], ["N", 0.8333, 0.1667, 0.4211], ["Ga", 0.0, 0.5, 0.3791], ["Ga", 0.1667, 0.8333, 0.3791], ["Ga", 0.0, 0.0, 0.3791], ["Ga", 0.1667, 0.3333, 0.3791], ["Ga", 0.3333, 0.6667, 0.3791], ["Ga", 0.3333, 0.1667, 0.3791], ["Ga", 0.5, 0.5, 0.3791], ["Ga", 0.6667, 0.8333, 0.3791], ["Ga", 0.5, 0.0, 0.3791], ["Ga", 0.6667, 0.3333, 0.3791], ["Ga", 0.8333, 0.6667, 0.3791], ["Ga", 0.8333, 0.1667, 0.3791], ["N", 0.1667, 0.6667, 0.3654], ["N", 0.3333, 1.0, 0.3654], ["N", 0.1667, 0.1667, 0.3654], ["N", 0.3333, 0.5, 0.3654], ["N", 0.5, 0.8333, 0.3654], ["N", 0.5, 0.3333, 0.3654], ["N", 0.6667, 0.6667, 0.3654], ["N", 0.8333, 1.0, 0.3654], ["N", 0.6667, 0.1667, 0.3654], ["N", 0.8333, 0.5, 0.3654], ["N", 0.0, 0.8333, 0.3654], ["N", 1.0, 0.3333, 0.3654], ["H", 0.3333, 1.0, 0.3435], ["H", 0.1667, 0.1667, 0.3435], ["H", 0.3333, 0.5, 0.3435], ["H", 0.5, 0.8333, 0.3435], ["H", 0.6667, 0.6667, 0.3435], ["H", 0.6667, 0.1667, 0.3435], ["H", 0.8333, 0.5, 0.3435], ["H", 0.0, 0.8333, 0.3435], ["H", 1.0, 0.3333, 0.3435], ["Ga", 0.9994, 0.4975, 0.0016], ["Ga", 0.1631, 0.8265, 0.0002], ["Ga", 0.9989, 0.0001, 0.9979], ["Ga", 0.1689, 0.3295, 0.0002], ["Ga", 0.3325, 0.6659, 0.0007], ["Ga", 0.3358, 0.1643, 0.0013], ["Ga", 0.5046, 0.5004, 0.0009], ["Ga", 0.6685, 0.836, 0.9987], ["Ga", 0.5008, 0.9963, 0.9978], ["Ga", 0.6693, 0.3351, 0.0018], ["Ga", 0.835, 0.6664, 0.9993], ["Ga", 0.8333, 0.1668, 0.9988], ["N", 0.1655, 0.663, 0.0146], ["N", 0.3327, 0.9949, 0.0133], ["N", 0.1665, 0.162, 0.0138], ["N", 0.335, 0.4991, 0.0136], ["N", 0.5013, 0.8312, 0.0133], ["N", 0.5008, 0.3323, 0.0144], ["N", 0.669, 0.6702, 0.0136], ["N", 0.834, 0.0013, 0.0126], ["N", 0.6664, 0.1646, 0.0131], ["N", 0.8357, 0.502, 0.0147], ["N", 0.0004, 0.8352, 0.0127], ["N", 0.001, 0.3302, 0.0132], ["Ga", 0.1668, 0.6665, 0.0562], ["Ga", 0.3336, 0.9989, 0.0553], ["Ga", 0.1662, 0.1654, 0.0556], ["Ga", 0.3336, 0.5, 0.0556], ["Ga", 0.5007, 0.8334, 0.0553], ["Ga", 0.4999, 0.3332, 0.0561], ["Ga", 0.6672, 0.6677, 0.0554], ["Ga", 0.8336, 0.0002, 0.055], ["Ga", 0.6664, 0.1656, 0.0553], ["Ga", 0.8339, 0.501, 0.0562], ["Ga", 0.0001, 0.8341, 0.0551], ["Ga", 0.0001, 0.3324, 0.0555], ["N", 0.0, 0.5, 0.0695], ["N", 0.1667, 0.8333, 0.0695], ["N", 0.0, 0.0, 0.0695], ["N", 0.1667, 0.3333, 0.0695], ["N", 0.3333, 0.6667, 0.0695], ["N", 0.3333, 0.1667, 0.0695], ["N", 0.5, 0.5, 0.0695], ["N", 0.6667, 0.8333, 0.0695], ["N", 0.5, 0.0, 0.0695], ["N", 0.6667, 0.3333, 0.0695], ["N", 0.8333, 0.6667, 0.0695], ["N", 0.8333, 0.1667, 0.0695], ["Ga", 0.0, 0.5, 0.1115], ["Ga", 0.1667, 0.8333, 0.1115], ["Ga", 0.0, 0.0, 0.1115], ["Ga", 0.1667, 0.3333, 0.1115], ["Ga", 0.3333, 0.6667, 0.1115], ["Ga", 0.3333, 0.1667, 0.1115], ["Ga", 0.5, 0.5, 0.1115], ["Ga", 0.6667, 0.8333, 0.1115], ["Ga", 0.5, 0.0, 0.1115], ["Ga", 0.6667, 0.3333, 0.1115], ["Ga", 0.8333, 0.6667, 0.1115], ["Ga", 0.8333, 0.1667, 0.1115], ["N", 0.1667, 0.6667, 0.1252], ["N", 0.3333, 1.0, 0.1252], ["N", 0.1667, 0.1667, 0.1252], ["N", 0.3333, 0.5, 0.1252], ["N", 0.5, 0.8333, 0.1252], ["N", 0.5, 0.3333, 0.1252], ["N", 0.6667, 0.6667, 0.1252], ["N", 0.8333, 1.0, 0.1252], ["N", 0.6667, 0.1667, 0.1252], ["N", 0.8333, 0.5, 0.1252], ["N", 0.0, 0.8333, 0.1252], ["N", 1.0, 0.3333, 0.1252], ["Ga", 0.1667, 0.6667, 0.1672], ["Ga", 0.3333, 1.0, 0.1672], ["Ga", 0.1667, 0.1667, 0.1672], ["Ga", 0.3333, 0.5, 0.1672], ["Ga", 0.5, 0.8333, 0.1672], ["Ga", 0.5, 0.3333, 0.1672], ["Ga", 0.6667, 0.6667, 0.1672], ["Ga", 0.8333, 1.0, 0.1672], ["Ga", 0.6667, 0.1667, 0.1672], ["Ga", 0.8333, 0.5, 0.1672], ["Ga", 0.0, 0.8333, 0.1672], ["Ga", 1.0, 0.3333, 0.1672], ["N", 0.0, 0.5, 0.1809], ["N", 0.1667, 0.8333, 0.1809], ["N", 0.0, 0.0, 0.1809], ["N", 0.1667, 0.3333, 0.1809], ["N", 0.3333, 0.6667, 0.1809], ["N", 0.3333, 0.1667, 0.1809], ["N", 0.5, 0.5, 0.1809], ["N", 0.6667, 0.8333, 0.1809], ["N", 0.5, 0.0, 0.1809], ["N", 0.6667, 0.3333, 0.1809], ["N", 0.8333, 0.6667, 0.1809], ["N", 0.8333, 0.1667, 0.1809], ["Ga", 0.0, 0.5, 0.2229], ["Ga", 0.1667, 0.8333, 0.2229], ["Ga", 0.0, 0.0, 0.2229], ["Ga", 0.1667, 0.3333, 0.2229], ["Ga", 0.3333, 0.6667, 0.2229], ["Ga", 0.3333, 0.1667, 0.2229], ["Ga", 0.5, 0.5, 0.2229], ["Ga", 0.6667, 0.8333, 0.2229], ["Ga", 0.5, 0.0, 0.2229], ["Ga", 0.6667, 0.3333, 0.2229], ["Ga", 0.8333, 0.6667, 0.2229], ["Ga", 0.8333, 0.1667, 0.2229], ["N", 0.1667, 0.6667, 0.2367], ["N", 0.3333, 1.0, 0.2367], ["N", 0.1667, 0.1667, 0.2367], ["N", 0.3333, 0.5, 0.2367], ["N", 0.5, 0.8333, 0.2367], ["N", 0.5, 0.3333, 0.2367], ["N", 0.6667, 0.6667, 0.2367], ["N", 0.8333, 1.0, 0.2367], ["N", 0.6667, 0.1667, 0.2367], ["N", 0.8333, 0.5, 0.2367], ["N", 0.0, 0.8333, 0.2367], ["N", 1.0, 0.3333, 0.2367], ["H", 0.3333, 1.0, 0.2585], ["H", 0.1667, 0.1667, 0.2585], ["H", 0.3333, 0.5, 0.2585], ["H", 0.5, 0.8333, 0.2585], ["H", 0.6667, 0.6667, 0.2585], ["H", 0.6667, 0.1667, 0.2585], ["H", 0.8333, 0.5, 0.2585], ["H", 0.0, 0.8333, 0.2585], ["H", 1.0, 0.3333, 0.2585], ["O", 0.0415, 0.1545, 0.9063], ["Zr", 0.8646, 0.2333, 0.7228], ["O", 0.2409, 0.0273, 0.9122], ["O", 0.4841, 0.6434, 0.9167], ["Zr", 0.8358, 0.7128, 0.7248], ["Mg", 0.4362, 0.0042, 0.8174], ["Zr", 0.1682, 0.895, 0.7597], ["O", 0.991, 0.4878, 0.9612], ["Zr", 0.6892, 0.9141, 0.7685], ["O", 0.6794, 0.7648, 0.7985], ["O", 0.1654, 0.3371, 0.642], ["Zr", 0.4984, 0.0439, 0.7265], ["O", 0.3609, 0.3412, 0.9173], ["Zr", 0.266, 0.9197, 0.8818], ["O", 0.8064, 0.6627, 0.6407], ["O", 0.9988, 0.0274, 0.9576], ["Zr", 0.683, 0.9986, 0.6685], ["Mg", 0.3414, 0.2393, 0.7186], ["Mg", 0.0294, 0.2117, 0.7813], ["Zr", 0.6118, 0.3693, 0.8297], ["O", 0.9843, 0.3747, 0.69], ["O", 0.5673, 0.6701, 0.8575], ["O", 0.4843, 0.9704, 0.9594], ["O", 0.3457, 0.157, 0.961], ["O", 0.0044, 0.2056, 0.7406], ["O", 0.1974, 0.4906, 0.9149], ["O", 0.4887, 0.3321, 0.6871], ["O", 0.3132, 0.6489, 0.9606], ["Zr", 0.3805, 0.271, 0.7776], ["Mg", 0.3715, 0.7633, 0.7771], ["O", 0.9146, 0.8446, 0.8434], ["O", 0.338, 0.6283, 0.8101], ["O", 0.3183, 0.6797, 0.6418], ["O", 0.5349, 0.9108, 0.7997], ["O", 0.018, 0.8854, 0.7032], ["O", 0.5201, 0.4419, 0.801], ["O", 0.4127, 0.4093, 0.7464], ["Mg", 0.2892, 0.2097, 0.8416], ["O", 0.4691, 0.3448, 0.8605], ["O", 0.7413, 0.3062, 0.8561], ["O", 0.1783, 0.1709, 0.6895], ["O", 0.0254, 0.7038, 0.7441], ["Zr", 0.8219, 0.3405, 0.9369], ["O", 0.0532, 0.3935, 0.7923], ["Mg", 0.333, 0.3461, 0.6634], ["O", 0.0445, 0.4252, 0.852], ["Zr", 0.1405, 0.9893, 0.6697], ["Mg", 0.8735, 0.8909, 0.8063], ["Mg", 0.8447, 0.349, 0.6595], ["O", 0.2407, 0.3692, 0.8625], ["O", 0.093, 0.7348, 0.8671], ["O", 0.4619, 0.1835, 0.7451], ["O", 0.0181, 0.0176, 0.642], ["O", 0.8601, 0.0439, 0.7914], ["Zr", 0.0807, 0.8191, 0.8262], ["O", 0.1954, 0.319, 0.9615], ["O", 0.4625, 0.0093, 0.8621], ["O", 0.5061, 0.0105, 0.6423], ["Zr", 0.184, 0.162, 0.9362], ["Zr", 0.6464, 0.1389, 0.8843], ["O", 0.7326, 0.3661, 0.797], ["O", 0.8365, 0.5638, 0.6953], ["O", 0.6558, 0.5576, 0.901], ["O", 0.6496, 0.6457, 0.7025], ["Mg", 0.516, 0.3245, 0.9403], ["O", 0.3483, 0.0218, 0.6901], ["O", 0.3424, 0.8789, 0.7459], ["Mg", 0.343, 0.4955, 0.9439], ["Zr", 0.9255, 0.5146, 0.8601], ["Mg", 0.5309, 0.7519, 0.8231], ["Zr", 0.8843, 0.5129, 0.777], ["O", 0.3065, 0.8109, 0.913], ["O", 0.5182, 0.5027, 0.9611], ["O", 0.1846, 0.6708, 0.6913], ["O", 0.0118, 0.4915, 0.6399], ["O", 0.3168, 0.4865, 0.6897], ["O", 0.6807, 0.072, 0.7433], ["Zr", 0.444, 0.4858, 0.8855], ["Zr", 0.1541, 0.6399, 0.9359], ["O", 0.8228, 0.6719, 0.9605], ["O", 0.021, 0.8706, 0.7893], ["O", 0.7617, 0.5916, 0.7607], ["O", 0.1893, 0.8629, 0.6433], ["O", 0.1596, 0.7974, 0.9606], ["Zr", 0.1732, 0.5046, 0.6678], ["Zr", 0.0724, 0.3446, 0.8897], ["O", 0.6684, 0.861, 0.6414], ["O", 0.8079, 0.8428, 0.9068], ["O", 0.8325, 0.1778, 0.9578], ["O", 0.6634, 0.1799, 0.6903], ["Mg", 0.0059, 0.1724, 0.6624], ["O", 0.9595, 0.4953, 0.9043], ["Zr", 0.6725, 0.5411, 0.6689], ["O", 0.6767, 0.3478, 0.6421], ["Mg", 0.0013, 0.565, 0.7122], ["O", 0.6835, 0.3528, 0.9625], ["O", 0.8333, 0.1727, 0.6419], ["O", 0.899, 0.413, 0.7419], ["Mg", 0.0052, 0.0441, 0.7235], ["O", 0.4381, 0.1827, 0.8117], ["O", 0.8567, 0.2223, 0.9024], ["Mg", 0.3216, 0.9717, 0.9457], ["Zr", 0.5081, 0.1902, 0.6642], ["O", 0.9882, 0.6074, 0.8164], ["O", 0.6493, 0.9784, 0.9071], ["O", 0.7687, 0.5572, 0.85], ["Mg", 0.5876, 0.5956, 0.7739], ["O", 0.2146, 0.0044, 0.8476], ["O", 0.2512, 0.865, 0.7982], ["O", 0.3342, 0.167, 0.6416], ["O", 0.5013, 0.4879, 0.6415], ["Mg", 0.4563, 0.5804, 0.7203], ["Zr", 0.3309, 0.8318, 0.669], ["Zr", 0.1923, 0.4406, 0.8207], ["O", 0.6785, 0.8513, 0.9573], ["Mg", 0.494, 0.8293, 0.9334], ["O", 0.8599, 0.0739, 0.6929], ["Zr", 0.6798, 0.6773, 0.9373], ["Zr", 0.8358, 0.0319, 0.9269], ["O", 0.621, 0.2463, 0.9137], ["Zr", 0.7576, 0.7211, 0.8701], ["O", 0.505, 0.8929, 0.6936], ["O", 0.5078, 0.7155, 0.7536], ["O", 0.8236, 0.879, 0.7417], ["O", 0.2168, 0.2667, 0.8046], ["O", 0.196, 0.0897, 0.7502]]}, "structure_after_r2scan": {"lattice_angstrom": [[9.567, 5.524, 0.0], [-9.567, 5.524, 0.0], [0.0, 0.0, 46.602]], "sites_fractional": [["Ga", 0.0022, 0.5036, 0.6016], ["Ga", 0.1677, 0.8369, 0.6029], ["Ga", 0.0004, 0.0025, 0.6022], ["Ga", 0.1654, 0.3358, 0.6018], ["Ga", 0.3336, 0.6706, 0.6019], ["Ga", 0.3329, 0.1689, 0.6015], ["Ga", 0.5013, 0.5038, 0.6027], ["Ga", 0.6675, 0.8358, 0.6029], ["Ga", 0.5012, 0.0029, 0.6017], ["Ga", 0.6692, 0.3403, 0.6012], ["Ga", 0.8317, 0.6698, 0.6026], ["Ga", 0.8339, 0.1694, 0.6019], ["N", 0.1678, 0.672, 0.5883], ["N", 0.3342, 0.0024, 0.5884], ["N", 0.1673, 0.1698, 0.5883], ["N", 0.3332, 0.5033, 0.589], ["N", 0.5004, 0.8363, 0.5886], ["N", 0.5005, 0.3357, 0.5882], ["N", 0.6654, 0.6702, 0.5882], ["N", 0.8346, 0.0027, 0.5886], ["N", 0.6673, 0.1708, 0.5886], ["N", 0.8353, 0.5046, 0.5882], ["N", 0.0011, 0.8359, 0.5892], ["N", 0.9998, 0.3345, 0.5878], ["Ga", 0.1669, 0.6677, 0.5465], ["Ga", 0.3333, 0.0001, 0.5465], ["Ga", 0.1666, 0.1671, 0.5464], ["Ga", 0.3335, 0.5005, 0.5468], ["Ga", 0.5003, 0.8336, 0.5466], ["Ga", 0.5001, 0.3338, 0.5464], ["Ga", 0.6664, 0.6672, 0.5466], ["Ga", 0.8335, 0.0002, 0.5467], ["Ga", 0.6669, 0.1672, 0.5465], ["Ga", 0.8338, 0.5009, 0.5464], ["Ga", 0.0002, 0.8335, 0.5469], ["Ga", 0.0, 0.3333, 0.5463], ["N", 0.0, 0.5, 0.5326], ["N", 0.1667, 0.8333, 0.5326], ["N", 0.0, 0.0, 0.5326], ["N", 0.1667, 0.3333, 0.5326], ["N", 0.3333, 0.6667, 0.5326], ["N", 0.3333, 0.1667, 0.5326], ["N", 0.5, 0.5, 0.5326], ["N", 0.6667, 0.8333, 0.5326], ["N", 0.5, 0.0, 0.5326], ["N", 0.6667, 0.3333, 0.5326], ["N", 0.8333, 0.6667, 0.5326], ["N", 0.8333, 0.1667, 0.5326], ["Ga", 0.0, 0.5, 0.4906], ["Ga", 0.1667, 0.8333, 0.4906], ["Ga", 0.0, 0.0, 0.4906], ["Ga", 0.1667, 0.3333, 0.4906], ["Ga", 0.3333, 0.6667, 0.4906], ["Ga", 0.3333, 0.1667, 0.4906], ["Ga", 0.5, 0.5, 0.4906], ["Ga", 0.6667, 0.8333, 0.4906], ["Ga", 0.5, 0.0, 0.4906], ["Ga", 0.6667, 0.3333, 0.4906], ["Ga", 0.8333, 0.6667, 0.4906], ["Ga", 0.8333, 0.1667, 0.4906], ["N", 0.1667, 0.6667, 0.4769], ["N", 0.3333, 1.0, 0.4769], ["N", 0.1667, 0.1667, 0.4769], ["N", 0.3333, 0.5, 0.4769], ["N", 0.5, 0.8333, 0.4769], ["N", 0.5, 0.3333, 0.4769], ["N", 0.6667, 0.6667, 0.4769], ["N", 0.8333, 1.0, 0.4769], ["N", 0.6667, 0.1667, 0.4769], ["N", 0.8333, 0.5, 0.4769], ["N", 0.0, 0.8333, 0.4769], ["N", 1.0, 0.3333, 0.4769], ["Ga", 0.1667, 0.6667, 0.4349], ["Ga", 0.3333, 1.0, 0.4349], ["Ga", 0.1667, 0.1667, 0.4349], ["Ga", 0.3333, 0.5, 0.4349], ["Ga", 0.5, 0.8333, 0.4349], ["Ga", 0.5, 0.3333, 0.4349], ["Ga", 0.6667, 0.6667, 0.4349], ["Ga", 0.8333, 1.0, 0.4349], ["Ga", 0.6667, 0.1667, 0.4349], ["Ga", 0.8333, 0.5, 0.4349], ["Ga", 0.0, 0.8333, 0.4349], ["Ga", 1.0, 0.3333, 0.4349], ["N", 0.0, 0.5, 0.4211], ["N", 0.1667, 0.8333, 0.4211], ["N", 0.0, 0.0, 0.4211], ["N", 0.1667, 0.3333, 0.4211], ["N", 0.3333, 0.6667, 0.4211], ["N", 0.3333, 0.1667, 0.4211], ["N", 0.5, 0.5, 0.4211], ["N", 0.6667, 0.8333, 0.4211], ["N", 0.5, 0.0, 0.4211], ["N", 0.6667, 0.3333, 0.4211], ["N", 0.8333, 0.6667, 0.4211], ["N", 0.8333, 0.1667, 0.4211], ["Ga", 0.0, 0.5, 0.3791], ["Ga", 0.1667, 0.8333, 0.3791], ["Ga", 0.0, 0.0, 0.3791], ["Ga", 0.1667, 0.3333, 0.3791], ["Ga", 0.3333, 0.6667, 0.3791], ["Ga", 0.3333, 0.1667, 0.3791], ["Ga", 0.5, 0.5, 0.3791], ["Ga", 0.6667, 0.8333, 0.3791], ["Ga", 0.5, 0.0, 0.3791], ["Ga", 0.6667, 0.3333, 0.3791], ["Ga", 0.8333, 0.6667, 0.3791], ["Ga", 0.8333, 0.1667, 0.3791], ["N", 0.1667, 0.6667, 0.3654], ["N", 0.3333, 1.0, 0.3654], ["N", 0.1667, 0.1667, 0.3654], ["N", 0.3333, 0.5, 0.3654], ["N", 0.5, 0.8333, 0.3654], ["N", 0.5, 0.3333, 0.3654], ["N", 0.6667, 0.6667, 0.3654], ["N", 0.8333, 1.0, 0.3654], ["N", 0.6667, 0.1667, 0.3654], ["N", 0.8333, 0.5, 0.3654], ["N", 0.0, 0.8333, 0.3654], ["N", 1.0, 0.3333, 0.3654], ["H", 0.3333, 1.0, 0.3435], ["H", 0.1667, 0.1667, 0.3435], ["H", 0.3333, 0.5, 0.3435], ["H", 0.5, 0.8333, 0.3435], ["H", 0.6667, 0.6667, 0.3435], ["H", 0.6667, 0.1667, 0.3435], ["H", 0.8333, 0.5, 0.3435], ["H", 0.0, 0.8333, 0.3435], ["H", 1.0, 0.3333, 0.3435], ["Ga", 0.9981, 0.4958, 0.0015], ["Ga", 0.1617, 0.8243, 0.0001], ["Ga", 0.9979, 0.9984, 0.9981], ["Ga", 0.1679, 0.3274, 0.0003], ["Ga", 0.3307, 0.6636, 0.0006], ["Ga", 0.3342, 0.1619, 0.0014], ["Ga", 0.5033, 0.4985, 0.0009], ["Ga", 0.6673, 0.8341, 0.9987], ["Ga", 0.4994, 0.994, 0.998], ["Ga", 0.6682, 0.3332, 0.0017], ["Ga", 0.8334, 0.6647, 0.9992], ["Ga", 0.8322, 0.1652, 0.9988], ["N", 0.1644, 0.6612, 0.0147], ["N", 0.3315, 0.9928, 0.0134], ["N", 0.1656, 0.1601, 0.014], ["N", 0.334, 0.4973, 0.0136], ["N", 0.5, 0.8289, 0.0133], ["N", 0.4998, 0.3304, 0.0144], ["N", 0.6679, 0.6685, 0.0136], ["N", 0.8329, 0.9998, 0.0126], ["N", 0.6655, 0.1629, 0.0131], ["N", 0.8346, 0.5004, 0.0146], ["N", 0.9992, 0.8333, 0.0128], ["N", 0.0002, 0.3287, 0.0132], ["Ga", 0.1666, 0.6663, 0.0561], ["Ga", 0.3334, 0.9987, 0.0553], ["Ga", 0.1661, 0.1653, 0.0556], ["Ga", 0.3335, 0.4998, 0.0555], ["Ga", 0.5005, 0.833, 0.0552], ["Ga", 0.4998, 0.3331, 0.0561], ["Ga", 0.6671, 0.6677, 0.0554], ["Ga", 0.8334, 1.0, 0.055], ["Ga", 0.6663, 0.1654, 0.0552], ["Ga", 0.8337, 0.5009, 0.0561], ["Ga", 1.0, 0.8338, 0.055], ["Ga", 0.9999, 0.3323, 0.0555], ["N", 0.0, 0.5, 0.0695], ["N", 0.1667, 0.8333, 0.0695], ["N", 0.0, 0.0, 0.0695], ["N", 0.1667, 0.3333, 0.0695], ["N", 0.3333, 0.6667, 0.0695], ["N", 0.3333, 0.1667, 0.0695], ["N", 0.5, 0.5, 0.0695], ["N", 0.6667, 0.8333, 0.0695], ["N", 0.5, 0.0, 0.0695], ["N", 0.6667, 0.3333, 0.0695], ["N", 0.8333, 0.6667, 0.0695], ["N", 0.8333, 0.1667, 0.0695], ["Ga", 0.0, 0.5, 0.1115], ["Ga", 0.1667, 0.8333, 0.1115], ["Ga", 0.0, 0.0, 0.1115], ["Ga", 0.1667, 0.3333, 0.1115], ["Ga", 0.3333, 0.6667, 0.1115], ["Ga", 0.3333, 0.1667, 0.1115], ["Ga", 0.5, 0.5, 0.1115], ["Ga", 0.6667, 0.8333, 0.1115], ["Ga", 0.5, 0.0, 0.1115], ["Ga", 0.6667, 0.3333, 0.1115], ["Ga", 0.8333, 0.6667, 0.1115], ["Ga", 0.8333, 0.1667, 0.1115], ["N", 0.1667, 0.6667, 0.1252], ["N", 0.3333, 1.0, 0.1252], ["N", 0.1667, 0.1667, 0.1252], ["N", 0.3333, 0.5, 0.1252], ["N", 0.5, 0.8333, 0.1252], ["N", 0.5, 0.3333, 0.1252], ["N", 0.6667, 0.6667, 0.1252], ["N", 0.8333, 1.0, 0.1252], ["N", 0.6667, 0.1667, 0.1252], ["N", 0.8333, 0.5, 0.1252], ["N", 0.0, 0.8333, 0.1252], ["N", 1.0, 0.3333, 0.1252], ["Ga", 0.1667, 0.6667, 0.1672], ["Ga", 0.3333, 1.0, 0.1672], ["Ga", 0.1667, 0.1667, 0.1672], ["Ga", 0.3333, 0.5, 0.1672], ["Ga", 0.5, 0.8333, 0.1672], ["Ga", 0.5, 0.3333, 0.1672], ["Ga", 0.6667, 0.6667, 0.1672], ["Ga", 0.8333, 1.0, 0.1672], ["Ga", 0.6667, 0.1667, 0.1672], ["Ga", 0.8333, 0.5, 0.1672], ["Ga", 0.0, 0.8333, 0.1672], ["Ga", 1.0, 0.3333, 0.1672], ["N", 0.0, 0.5, 0.1809], ["N", 0.1667, 0.8333, 0.1809], ["N", 0.0, 0.0, 0.1809], ["N", 0.1667, 0.3333, 0.1809], ["N", 0.3333, 0.6667, 0.1809], ["N", 0.3333, 0.1667, 0.1809], ["N", 0.5, 0.5, 0.1809], ["N", 0.6667, 0.8333, 0.1809], ["N", 0.5, 0.0, 0.1809], ["N", 0.6667, 0.3333, 0.1809], ["N", 0.8333, 0.6667, 0.1809], ["N", 0.8333, 0.1667, 0.1809], ["Ga", 0.0, 0.5, 0.2229], ["Ga", 0.1667, 0.8333, 0.2229], ["Ga", 0.0, 0.0, 0.2229], ["Ga", 0.1667, 0.3333, 0.2229], ["Ga", 0.3333, 0.6667, 0.2229], ["Ga", 0.3333, 0.1667, 0.2229], ["Ga", 0.5, 0.5, 0.2229], ["Ga", 0.6667, 0.8333, 0.2229], ["Ga", 0.5, 0.0, 0.2229], ["Ga", 0.6667, 0.3333, 0.2229], ["Ga", 0.8333, 0.6667, 0.2229], ["Ga", 0.8333, 0.1667, 0.2229], ["N", 0.1667, 0.6667, 0.2367], ["N", 0.3333, 1.0, 0.2367], ["N", 0.1667, 0.1667, 0.2367], ["N", 0.3333, 0.5, 0.2367], ["N", 0.5, 0.8333, 0.2367], ["N", 0.5, 0.3333, 0.2367], ["N", 0.6667, 0.6667, 0.2367], ["N", 0.8333, 1.0, 0.2367], ["N", 0.6667, 0.1667, 0.2367], ["N", 0.8333, 0.5, 0.2367], ["N", 0.0, 0.8333, 0.2367], ["N", 1.0, 0.3333, 0.2367], ["H", 0.3333, 1.0, 0.2585], ["H", 0.1667, 0.1667, 0.2585], ["H", 0.3333, 0.5, 0.2585], ["H", 0.5, 0.8333, 0.2585], ["H", 0.6667, 0.6667, 0.2585], ["H", 0.6667, 0.1667, 0.2585], ["H", 0.8333, 0.5, 0.2585], ["H", 0.0, 0.8333, 0.2585], ["H", 1.0, 0.3333, 0.2585], ["O", 0.0376, 0.1489, 0.9067], ["Zr", 0.8623, 0.2337, 0.7235], ["O", 0.2394, 0.0239, 0.9123], ["O", 0.4799, 0.6382, 0.917], ["Zr", 0.834, 0.7139, 0.7243], ["Mg", 0.4357, 0.0007, 0.8171], ["Zr", 0.1666, 0.8953, 0.7596], ["O", 0.9873, 0.4843, 0.9613], ["Zr", 0.6854, 0.911, 0.7684], ["O", 0.6728, 0.758, 0.7981], ["O", 0.1638, 0.3371, 0.6422], ["Zr", 0.4953, 0.0411, 0.7265], ["O", 0.3571, 0.3369, 0.9174], ["Zr", 0.264, 0.9162, 0.8816], ["O", 0.8074, 0.6637, 0.641], ["O", 0.9971, 0.0238, 0.958], ["Zr", 0.6818, 0.9994, 0.6685], ["Mg", 0.3386, 0.2405, 0.719], ["Mg", 0.0293, 0.1995, 0.7814], ["Zr", 0.6119, 0.3673, 0.8298], ["O", 0.9829, 0.3755, 0.6905], ["O", 0.5643, 0.6664, 0.8577], ["O", 0.4809, 0.9651, 0.9597], ["O", 0.342, 0.1515, 0.9613], ["O", 0.9999, 0.2025, 0.7409], ["O", 0.1909, 0.4843, 0.9151], ["O", 0.4867, 0.3319, 0.6875], ["O", 0.3078, 0.6429, 0.9608], ["Zr", 0.381, 0.2683, 0.7782], ["Mg", 0.3688, 0.7584, 0.7765], ["O", 0.9109, 0.8402, 0.8432], ["O", 0.3336, 0.6223, 0.8095], ["O", 0.3176, 0.6792, 0.642], ["O", 0.5309, 0.9054, 0.7994], ["O", 0.0163, 0.8855, 0.7028], ["O", 0.5174, 0.4396, 0.8019], ["O", 0.4129, 0.4092, 0.7471], ["Mg", 0.2887, 0.2054, 0.8421], ["O", 0.4689, 0.3405, 0.861], ["O", 0.7402, 0.3031, 0.8558], ["O", 0.1763, 0.1697, 0.6897], ["O", 0.0227, 0.7042, 0.7438], ["Zr", 0.8195, 0.3374, 0.9367], ["O", 0.0512, 0.3798, 0.7927], ["Mg", 0.3314, 0.3455, 0.6635], ["O", 0.0443, 0.4216, 0.8523], ["Zr", 0.1394, 0.9896, 0.6695], ["Mg", 0.8665, 0.8798, 0.8057], ["Mg", 0.8428, 0.3496, 0.66], ["O", 0.2391, 0.3629, 0.8628], ["O", 0.0922, 0.731, 0.8667], ["O", 0.4563, 0.1786, 0.7453], ["O", 0.0172, 0.0185, 0.642], ["O", 0.8556, 0.0361, 0.792], ["Zr", 0.0789, 0.8169, 0.8261], ["O", 0.1935, 0.3142, 0.9617], ["O", 0.4607, 0.0053, 0.8622], ["O", 0.5051, 0.0113, 0.6425], ["Zr", 0.1811, 0.1563, 0.9362], ["Zr", 0.6454, 0.1367, 0.884], ["O", 0.7309, 0.3685, 0.7966], ["O", 0.8328, 0.5607, 0.6954], ["O", 0.6524, 0.5541, 0.9011], ["O", 0.6476, 0.6457, 0.7021], ["Mg", 0.5122, 0.3194, 0.9402], ["O", 0.3471, 0.0212, 0.69], ["O", 0.3399, 0.8772, 0.7461], ["Mg", 0.3386, 0.4901, 0.9437], ["Zr", 0.9259, 0.5123, 0.8598], ["Mg", 0.5252, 0.7443, 0.8229], ["Zr", 0.8807, 0.5171, 0.7765], ["O", 0.3034, 0.8074, 0.9132], ["O", 0.5156, 0.4995, 0.9612], ["O", 0.1841, 0.6712, 0.6913], ["O", 0.0097, 0.4909, 0.6401], ["O", 0.3128, 0.4836, 0.6901], ["O", 0.6776, 0.071, 0.7437], ["Zr", 0.4423, 0.481, 0.8853], ["Zr", 0.1492, 0.6351, 0.9357], ["O", 0.8187, 0.6684, 0.9606], ["O", 0.0157, 0.8627, 0.7889], ["O", 0.7575, 0.5925, 0.7601], ["O", 0.1883, 0.863, 0.6433], ["O", 0.1573, 0.7938, 0.9608], ["Zr", 0.1712, 0.5043, 0.6679], ["Zr", 0.0704, 0.3381, 0.8895], ["O", 0.6679, 0.8622, 0.6416], ["O", 0.8035, 0.8392, 0.9069], ["O", 0.83, 0.1753, 0.958], ["O", 0.6615, 0.1801, 0.6906], ["Mg", 0.0035, 0.1721, 0.6623], ["O", 0.9555, 0.4952, 0.9045], ["Zr", 0.6709, 0.5407, 0.6687], ["O", 0.6743, 0.3475, 0.6424], ["Mg", 0.9998, 0.5647, 0.7121], ["O", 0.68, 0.3479, 0.9625], ["O", 0.8316, 0.1737, 0.6421], ["O", 0.8999, 0.4145, 0.7425], ["Mg", 0.0005, 0.0439, 0.7225], ["O", 0.4394, 0.1804, 0.8122], ["O", 0.8545, 0.2199, 0.9026], ["Mg", 0.3196, 0.9664, 0.9453], ["Zr", 0.5067, 0.1909, 0.6647], ["O", 0.9859, 0.6048, 0.8162], ["O", 0.6463, 0.9754, 0.9073], ["O", 0.7679, 0.5541, 0.8506], ["Mg", 0.58, 0.589, 0.7736], ["O", 0.2115, 0.0008, 0.8479], ["O", 0.249, 0.8658, 0.7984], ["O", 0.3336, 0.168, 0.6417], ["O", 0.4995, 0.4882, 0.6416], ["Mg", 0.4552, 0.5793, 0.72], ["Zr", 0.3299, 0.8316, 0.6688], ["Zr", 0.1901, 0.4337, 0.8206], ["O", 0.676, 0.8479, 0.9574], ["Mg", 0.4899, 0.8248, 0.9331], ["O", 0.8583, 0.0748, 0.6929], ["Zr", 0.676, 0.6736, 0.9372], ["Zr", 0.8318, 0.0276, 0.9269], ["O", 0.6173, 0.2412, 0.9136], ["Zr", 0.7554, 0.7177, 0.8701], ["O", 0.5037, 0.893, 0.6937], ["O", 0.5056, 0.7142, 0.7532], ["O", 0.8213, 0.8779, 0.7415], ["O", 0.2167, 0.2592, 0.8051], ["O", 0.1913, 0.0892, 0.7512]]}, "definitions": "The barrier for holes is the channel's valence edge less the insulator's, and that for electrons is the insulator's conduction edge less the channel's. By our own rule, the glass's valence edge passes over one filled level for every 20 anions, which in oxides usually puts it 0.2 to 0.7 eV under the highest, and with nitrogen can put it further. Its conduction edge passes over up to as many empty levels that are spread over fewer than ten atoms.", "run_times": ["r²SCAN and HSE06 on the channel's crystal (4 atoms): 11 s on 16 vCPUs (Intel Xeon).", "melt, quench and vibrations of the glass with PET-MAD, 6 runs (104 atoms): 2,075 to 2,590 s each on 4 vCPUs (AMD EPYC).", "r²SCAN relaxation of the glass in the DFT code, 6 runs (104 atoms): 105 to 315 s each on 16 vCPUs (AMD EPYC, Intel Xeon).", "levels of the glass in the DFT code, once with HSE06 and twice with dielectric-dependent PBE0, 6 runs (104 atoms): 206 to 474 s each on 16 vCPUs (AMD EPYC, Intel Xeon).", "melt and quench of the insulator on the channel with PET-MAD, 10 runs (294 atoms): 621 to 2,118 s each on 16 vCPUs (AMD EPYC, Intel Xeon).", "r²SCAN relaxation of the stack in the DFT code, 10 runs (384 atoms): 362 to 664 s each on 16 vCPUs (AMD EPYC, Intel Xeon)."]}